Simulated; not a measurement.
{"formula": "Ag2SiS3", "space_group": "Cc", "property": "surface energy and band edges", "of": {"face": "(0 1 0)", "termination": "S, with SiS at 0.25 Å beneath it as cut"}, "method": {"name": "r²SCAN on a slab, with HSE06 for the band edges that are marked so", "program": "dft", "known_error": "In our tests on ten faces, ionisation energies were on average 0.4 eV off in HSE06 and 0.8 in r²SCAN, and up to 1.1 and 1.7 too low (MgO), and seven faces' affinities 0.3 and 0.4 eV off on average, and up to 0.9 and 1.2; the surface energy is untested."}, "notes": ["The cut breaks 4.9 Ag–S (2.57 Å) and 4.9 Si–S (2.22 Å) bonds per nm², for the two new faces together.", "The slab is bare and stoichiometric. A learned potential (PET-OMat) chose its cut and starting positions, from which r²SCAN relaxed it, with its middle held. A reconstruction may have been missed.", "The remaining notes are on the crystal's structure and ground state.", "r²SCAN puts Cu's and Ag's filled d levels too high, so such a compound's gap is typically 0.6 to 1.1 eV too narrow, and can close."], "caution": "The crystal's structure or ground state is in some doubt; see the notes after the results.", "values": {"surface_energy_J_per_m2": 0.42, "ionisation_energy_eV": 5.76, "electron_affinity_eV": 3.94, "ionisation_energy_hse06_eV": 6.22, "electron_affinity_hse06_eV": 3.72, "gap_at_face_eV": 1.82, "tensile_surface_stress_averaged_over_directions_N_per_m": 0.7, "outer_atoms_move_out_from_slab_middle_A": {"S": 0.12}}, "structure": {"cell": {"a": 6.601, "b": 12.344, "c": 6.428, "beta": 103.86}, "sites": [["Ag", "4a", 0, 0.0999, 0], ["Ag", "4a", 0.0319, 0.2621, 0.5146], ["Si", "4a", 0.4778, 0.0792, 0.4841], ["S", "4a", 0.1036, 0.4399, 0.3373], ["S", "4a", 0.1292, 0.282, 0.9156], ["S", "4a", 0.1543, 0.0806, 0.4098]], "relaxed_in": "r²SCAN", "starting_structure": "a calculated one from the Open Quantum Materials Database", "slab": {"atoms": 36, "thickness_A": 18.5, "surface_cell": {"a": 6.43, "b": 6.6, "gamma": 103.9}}}, "ground_state": {"method": "r²SCAN", "program": "dft", "energy_above_hull_meV_per_atom": 14, "magnetic_order": "none"}, "notes_on_the_results": {"notes": ["The remaining notes are on the crystal's structure and ground state.", "Started from a learned potential's guess instead, DFT relaxes the crystal into another form, with space group Cc and 20.89 Å³ per atom, which is 10 meV per atom lower.", "Another structure of this formula, one from the Materials Project in space group P2_1/c, lies 11 meV per atom below the crystal."]}, "run_times": {"this_property": ["The learned potential PET-OMat, first guess at the structure, which DFT may not use (12 atoms): 9 s on 4 vCPUs (AMD EPYC).", "The learned potential PET-OMat, screening and relaxations of candidate slabs, 5 runs (at most 128 atoms): from 81 s (1 face) to 7.7 min (14 faces) on 16 vCPUs (AMD EPYC), summing to 15 min.", "r²SCAN single point, 17 runs: from 12 s (24 atoms, 36 k-points) to 5.1 min (120 atoms, 35 k-points, cell with vacuum) on 16 vCPUs, summing to 32 min.", "r²SCAN single point, 9 runs: from 18 s (12 atoms, 4×4×4 k-mesh) to 51 s (24 atoms, 16 k-points, cell with vacuum) on 4 vCPUs (Intel Xeon), summing to 4.8 min.", "r²SCAN relaxation in a fixed cell, 3 runs (9 k-points, cell with vacuum): from 25 s (24 atoms, 7 steps) to 41 s (36 atoms, 8 steps) on 16 vCPUs (Intel Xeon), summing to 93 s.", "r²SCAN single point with band energies (36 atoms, 16 k-points, bands at 20 k-points, cell with vacuum): 93 s on 16 vCPUs (Intel Xeon).", "r²SCAN single point with band energies, 2 runs (12 atoms, bands at 1 k-point): 19 s (36 k-points) and 21 s (30 k-points) on 4 vCPUs (Intel Xeon).", "HSE06 single point with band energies (12 atoms, 36 k-points, bands at 2 k-points): 24 s on 16 vCPUs (Intel Xeon).", "HSE06 single point (24 atoms, 4 k-points, cell with vacuum): 17 s on 16 vCPUs (Intel Xeon).", "Together these used 14 vCPU-hours.", "These runs were for 9 cuts of its faces together."]}}